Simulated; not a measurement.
{"formula": "ZnGaVO4", "space_group": "C2/m", "property": "magnetic ground state among collinear orders", "method": {"name": "r²SCAN+U (U = 1 eV on V)", "program": "dft", "known_error": "On oxides and halides with a U in our tests, it told rightly whether a magnet has a net moment or is an antiferromagnet in 158 of 184, missed measured ordered moments by 0.3 μB on average, and gave an order to 10 of 11 that really have none. Its competing phases and elements may have used one too. Put on one zero, their energies agreed within 0.13 meV per atom in nine of ten, but about one magnetic run in fifty ended in another state."}, "notes": ["The moments are spins alone, and a site's is that within a sphere whose radius is about 0.4 of its atom's shortest bond.", "In our tests on oxides, the gap in r²SCAN with a U missed measured ones by 0.5 eV on average, and was about as often too wide as too narrow.", "With a U, an order of the d orbitals can distort a crystal far more than it really does."], "caution": "Some of these results are doubtful; see the notes after them.", "structure": {"cell": {"a": 10.323, "b": 5.893, "c": 5.875, "beta": 124.44}, "sites": [["Zn", "4i", 0.3759, 0, 0.6259], ["Ga", "2a", 0, 0, 0], ["Ga", "2c", 0, 0, 0.5], ["V", "4e", 0.25, 0.25, 0], ["O", "4i", 0.2347, 0, 0.7538], ["O", "4i", 0.2376, 0, 0.2171], ["O", "8j", 0.0087, 0.2259, 0.7594]], "relaxed_in": "r²SCAN+U (U = 1 eV on V)", "starting_structure": "a calculated one from the Alexandria database"}, "values": {"magnetic_order": "antiferromagnetic", "kind_of_order_is_decided_in_this_method": true, "net_moment_μB_per_formula_unit": 0.0, "site_moments_μB": {"V": [1.54, -1.54]}, "list_of_orders": [{"order": "the ground state's order (spins opposed in none of the V–V pairs at 2.95 Å, all at 5.16 Å and all at 5.18 Å)", "energy_meV_per_magnetic_atom": -3.7}, {"order": "spins opposed in none of the V–V pairs at 2.95 Å, none at 5.16 Å and all at 5.18 Å", "energy_meV_per_magnetic_atom": -2.0}, {"order": "spins opposed in none of the V–V pairs at 2.95 Å, all at 5.16 Å and none at 5.18 Å", "energy_meV_per_magnetic_atom": -0.7}, {"order": "parallel spins", "energy_meV_per_magnetic_atom": 0}, {"order": "spins opposed in all of the V–V pairs at 2.95 Å, none at 5.16 Å and none at 5.18 Å", "energy_meV_per_magnetic_atom": 0.4}]}, "ground_state": {"method": "r²SCAN+U", "program": "dft", "energy_above_hull_meV_per_atom": 16}, "notes_on_the_results": {"notes": ["By their coarse meshes of k-points, the list's energies can be several meV off.", "The crystal's structure is within 0.1 Å of space group Imma.", "The crystal's relaxation began in space group Imma with 14 atoms in the primitive cell, and didn't keep that symmetry.", "Spins are parallel out to 2.95 Å, and opposed in all of the V–V pairs at 5.16 Å and in all at 5.18 Å. The spins form alternating (100) layers, 4.3 Å apart.", "This is the lowest state found from ten collinear starts. The list's distances and energies, per V, are from rougher runs with fewer k-points, on the structure relaxed from parallel spins. With the two compared states relaxed and with the full k-points, this state lies 3.7 meV per V below parallel spins. The list leaves out further states, from +0.6 up.", "The electrons with a U may settle in several states, and this is the lowest that a search found in this cell. The orbitals with a U have less symmetry than the starting structure, and the atoms were free to follow."]}}